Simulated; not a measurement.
{"step": "SiFI2* → SiI2* + F*", "face": "δ-Ni₂Si(100)", "about": "Part of a network of reactions for the thermal atomic layer deposition of Ni2Si on itself. The slab was cut from the crystal at rev-vdW-DF2's lattice (a = 5.016, b = 3.715, c = 7.040 Å), and is 6.9 Å thick, with its lowest 44% of atoms held and Ni outermost. In rev-vdW-DF2 it had the lowest surface energy, by only 1 to 3%, of 57 endings of 9 low-index faces that aren't polar, each in its smallest cell, at chemical potentials midway between those of the film's equilibria with its two neighbouring solids. In rev-vdW-DF2's tests of this slab with Cl, CO and an adatom, a finer k-mesh than the energies' moved an energy of adsorption by up to 0.007 eV (0.5%), a wider cell (where the site was the same) by 0.009 eV (0.7%), and more held layers by 0.07 eV (5.0%), where the percentages are of those energies' mean size. The film is taken to be this form of the crystal, though it may grow in another, or be amorphous.", "method": "Plane-wave PAW DFT in our DFT code. rev-vdW-DF2 made the structures and vibrations, from starts that learned potentials proposed, and r²SCAN+rVV10, optB88-vdW and RPBE are single points on those structures. optB88-vdW is close kin to rev-vdW-DF2, so their agreement shows little, and RPBE has no dispersion, so it binds large fragments too weakly. A star marks what is adsorbed. Each fragment is alone in its cell on a clean face, where a film that grows is crowded and rough. Energies are electronic, with no zero-point energy unless they say so. The slab is Ni48Si24, with its lowest 32 atoms held, in a cell of 1.05 nm² by 22.5 Å, with a dipole correction. Its k-mesh is 2×2 shifted for structures and 3×3 for energies, which are extrapolated from a Gaussian smearing of 0.2 eV. Each energy had a search for lower electronic states. rev-vdW-DF2's also tested for a magnet, and the other methods have spin only where it found one. Wavenumbers are with the slab held still, so by the reduced mass the stretch of a bond to one of its atoms is too low, by up to about half where that atom is much the lighter. Reactants and products are each at their lowest found, and apart, from runs that aren't among those timed here. Atoms count as bonded within 1.22 times the sum of their covalent radii plus 0.1 Å, and hollows of different stacking aren't told apart.", "search": "The learned potential PET-MAD began 18 scans and 40 guesses with the bonds half made, and refined the lowest, which it also tried at 24 other places. Another learned potential climbed from 32 copies of the lowest tops. DFT tried 4 of the lowest paths, and a lower one may exist. Moves between sites and conformers are taken to be faster than the step. One calculator jumped between all these structures, which is the likely cause of any warning on its trajectory's energy.", "known_errors": ["Against 15 barriers of small molecules on Ru, Rh, Ir and NiAl, derived from measurements (three are those of functionals that match molecular beams, one of them RPBE), the mean absolute error was 0.41 eV (46% of the mean size) in rev-vdW-DF2, 0.50 (55%) in r²SCAN+rVV10, 0.35 (39%) in optB88-vdW and 0.16 (18%) in RPBE. On average rev-vdW-DF2 put the 7 from the gas 0.56 eV (77%) too low, the 5 splittings on the surface 0.29 eV (31%) too low and the 3 recombinations 0.28 eV (22%) too high. In rev-vdW-DF2, 29 differences between them of over 0.2 eV (0.87 on average) were 58% off, and 86% had the right sign. So rev-vdW-DF2 missed our pass mark (0.2 eV and 25%, with differences under 50% off and 85% right in sign). RPBE met it. Trends between faces are barely tested. No measured case had a halogen, a precursor or a large ligand, or was on Mo or a silicide.", "A random 162 steps were searched again on PET-MAD alone, about three times as hard and from another seed. In rev-vdW-DF2 its top was over 0.1 eV lower (about 14% of a typical barrier) in 24, and that much higher in 11. Only 10 of the lower ones were converged saddles that lead to the products, and those were at most 0.5 eV lower.", "As a test of the program alone, VASP made r²SCAN+rVV10 single points on the same structures for 1099 steps of smaller fragments without spin. Its barriers differed from our DFT code's by a mean 0.004 eV (0.6% of their mean size), and by at most 0.03."], "outcome": "The top is a saddle that was converged on DFT's forces, with a negative curvature along its mode. DFT relaxations from its two sides gave the structures before and after it. Those could stop at 0.05 eV/Å, so either may be a shelf and no true minimum.", "top_above_the_reactants_eV": {"rev-vdW-DF2": 1.55, "r²SCAN+rVV10": 1.78, "optB88-vdW": 1.51, "RPBE": 1.52, "range": "0.27 eV, 17% of their mean size (0.27 eV without RPBE)"}, "reaction_energy_eV": {"rev-vdW-DF2": 0.55, "r²SCAN+rVV10": 0.71, "optB88-vdW": 0.53, "RPBE": 0.73, "range": "0.20 eV, 32% of their mean size (0.18 eV without RPBE)", "signs": "agree"}, "rates": {"about": "By transition-state theory, at kT/h over the highest in free energy of the top and the two sides, with no tunnelling, diffusion or count of equivalent paths. Where two fragments meet, a constant is per site, and is to be multiplied by both coverages. The adsorbate's atoms vibrate harmonically on a rigid slab, with imaginary modes and those under 50 cm⁻¹ raised to that, which understates the entropy of what is loosely bound.", "°C": [200, 300, 400], "forward": {"rev-vdW-DF2_zero_point_change_to_the_top_eV": -0.04, "rev-vdW-DF2_prefactor_over_the_top_at_300_°C_per_s": "8.8e+12", "log10_rate_constant_per_s": {"rev-vdW-DF2": [-3.2, -0.4, 1.6], "r²SCAN+rVV10": [-5.7, -2.4, -0.1], "optB88-vdW": [-2.8, 0.0, 1.9], "RPBE": [-2.9, -0.1, 1.9], "range": [2.9, 2.4, 2.0], "range_without_RPBE": [2.9, 2.4, 2.0]}}, "backward": {"rev-vdW-DF2_zero_point_change_to_the_top_eV": -0.01, "rev-vdW-DF2_prefactor_over_the_top_at_300_°C_per_s": "2.7e+12", "log10_rate_constant_per_s": {"rev-vdW-DF2": [1.8, 3.7, 5.0], "r²SCAN+rVV10": [1.0, 3.0, 4.4], "optB88-vdW": [2.0, 3.8, 5.1], "RPBE": [4.1, 5.6, 6.6], "range": [3.1, 2.6, 2.2], "range_without_RPBE": [1.0, 0.8, 0.7]}}}, "in_rev-vdW-DF2": {"apart": {"SiFI2*": "Si to 2 Ni; I to 2 Ni; I to 1 Ni", "F*": "F to 1 Si", "SiI2*": "I to 2 Ni (×2); Si to 2 Ni and 1 Si"}, "along_the_path": {"before": {"eV_against_the_top_on_the_structures_mesh": -1.56, "parting_F1–Si2_Å": 1.61, "bonded": "Si to 2 Ni; I to 2 Ni; I to 1 Ni"}, "top": {"eV_against_the_top_on_the_structures_mesh": 0.0, "parting_F1–Si2_Å": 2.1, "bonded": "F to 1 Si; Si to 2 Ni; I to 2 Ni"}, "after": {"eV_against_the_top_on_the_structures_mesh": -0.5, "parting_F1–Si2_Å": 3.67, "bonded": "F to 1 Si; Si to 2 Ni and 1 Si; I to 2 Ni"}}, "at_the_top": {"bonds_to_the_slab_Å": {"F1–Si(s)": [1.88], "Si2–Ni(s)": [2.2, 2.38], "I3–Ni(s)": [2.61, 2.69]}, "own_bonds_Å": {"F1–Si2": 2.1, "Si2–I3": 2.75, "Si2–I4": 2.48}, "bader_charge_e": -0.38, "bader_charges_e": {"F1": -0.86, "Si2": 1.09, "I3": -0.21, "I4": -0.4}, "work_function_eV": {"clean": 4.95, "with_it": 4.89}, "d_band_centre_of_the_bonded_atoms_when_clean_eV": -1.48, "largest_move_of_a_slab_atom_Å": 0.48, "wavenumbers_cm-1": "229i 26 30 50 63 83 102 133 150 242 339 409", "structure_Å": "F1 0.00 0.00 1.38; Si2 -1.44 -1.54 1.35; I3 -3.51 0.16 1.98; I4 -0.65 -2.45 3.51; Si(s) 0.66 0.19 -0.37; Ni(s) -0.82 -1.56 -0.77; Ni(s) -2.50 -3.20 0.02; Ni(s) -3.49 1.05 -0.48; Ni(s) -5.15 -0.80 0.07"}}, "doubts": ["Some of these results are doubtful; see the notes after them."], "notes_on_the_results": {"doubts": ["SiI2* is 0.12 eV higher in rev-vdW-DF2 in the lowest pose found with no bond past the usual limit."]}, "run_times": ["a search for a fragment's poses with the learned potential PET-MAD (76 atoms): 394 s on 16 vCPUs (AMD EPYC).", "a search for a step's saddles with the learned potential PET-MAD (76 atoms): 2,002 s on 16 vCPUs (Intel Xeon).", "rev-vdW-DF2 search for a saddle and its ends in our DFT code, with the learned potential PET-MAD choosing the steps, 2 runs (76 atoms): 880 to 1,112 s each on 16 vCPUs (Intel Xeon).", "rev-vdW-DF2 relaxation of a slab in our DFT code (72 atoms): 23 s on 16 vCPUs (AMD EPYC).", "rev-vdW-DF2 single point on a slab in our DFT code, with a search for lower electronic states, 3 runs (72 to 76 atoms): 21 to 255 s each on 16 vCPUs (AMD EPYC).", "r²SCAN+rVV10 single point on a slab in our DFT code, with a search for lower electronic states, 2 runs (72 to 76 atoms): 89 to 192 s each on 16 vCPUs (AMD EPYC, Intel Xeon).", "optB88-vdW single point on a slab in our DFT code, with a search for lower electronic states, 2 runs (72 to 76 atoms): 32 to 91 s each on 16 vCPUs (AMD EPYC, Intel Xeon).", "RPBE single point on a slab in our DFT code, with a search for lower electronic states, 2 runs (72 to 76 atoms): 26 to 40 s each on 16 vCPUs (AMD EPYC).", "searches for saddles and their ends with a learned potential, and not DFT (76 atoms): 31 s on one shared H100.", "rev-vdW-DF2 force constants of an adsorbate by finite differences in our DFT code (76 atoms): 298 s on 16 vCPUs (AMD EPYC)."]}